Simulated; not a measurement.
{"formula": "Ag2In8Ga3", "space_group": "Cmmm", "property": "electric field gradients and quadrupole couplings", "method": {"name": "r²SCAN", "program": "dft", "known_error": "In our tests on 74 crystals, 83 quadrupole couplings of various elements lay typically 10% from the measured ones, and within 25% four times in five, though small ones can be far off."}, "notes": ["The gradients are for atoms at rest. Vzz is the tensor's principal value of largest size. A coupling is the size of eQVzz/h, for the isotope's tabulated quadrupole moment Q (Stone, IAEA, INDC(NDS)-0833, 2021). A site's number counts its element's sites in the structure's order.", "Spin–orbit coupling is left out, which can move the gradients at and beside In. In our tests it moved some heavy elements' by next to nothing, and Bi's in Bi₂Se₃ by over half."], "caution": "Some of these results are doubtful; see the notes after them.", "values": {"sites": {"Ag": {"Vzz_1e21_V_per_m2": 1.14, "asymmetry": 0.74}, "In1": {"Vzz_1e21_V_per_m2": 6.68, "asymmetry": 0.64, "isotope": "115In", "quadrupole_coupling_size_MHz": 125, "highest_NQR_line_MHz": 20.1}, "In2": {"Vzz_1e21_V_per_m2": 3.26, "asymmetry": 0.09, "isotope": "115In", "quadrupole_coupling_size_MHz": 60.9, "highest_NQR_line_MHz": 10.1}, "In3": {"Vzz_1e21_V_per_m2": -4.97, "asymmetry": 0.42, "isotope": "115In", "quadrupole_coupling_size_MHz": 92.8, "highest_NQR_line_MHz": 15.2}, "Ga1": {"Vzz_1e21_V_per_m2": -0.88, "asymmetry": 0.55, "Vzz_axis": "along c", "isotope": "69Ga", "quadrupole_coupling_size_MHz": 3.66, "highest_NQR_line_MHz": 1.92}, "Ga2": {"Vzz_1e21_V_per_m2": -2.24, "asymmetry": 0.57, "Vzz_axis": "along b", "isotope": "69Ga", "quadrupole_coupling_size_MHz": 9.24, "highest_NQR_line_MHz": 4.86}}}, "structure": {"cell": {"a": 9.756, "b": 13.491, "c": 4.744}, "sites": [["Ag", "4i", 0, 0.2571, 0], ["In", "4j", 0, 0.1372, 0.5], ["In", "4j", 0, 0.3811, 0.5], ["In", "8p", 0.2458, 0.3695, 0], ["Ga", "2a", 0, 0, 0], ["Ga", "4h", 0.2463, 0, 0.5]], "relaxed_in": "r²SCAN", "starting_structure": "a calculated one from the Alexandria database"}, "ground_state": {"method": "r²SCAN", "program": "dft", "energy_above_hull_meV_per_atom": 59, "magnetic_order": "none"}, "notes_on_the_results": {"notes": ["At Ga1, a coarser mesh of k-points changes the gradient by 14%.", "At Ga2, a coarser mesh of k-points changes the gradient by 7%.", "By Löwdin's projections, Ga1's p orbital along the axis of Vzz holds 0.57 electrons, and the two across it 0.57 each on average; Ga2's p orbital along the axis of Vzz holds 0.74 electrons, and the two across it 0.67 each on average. These counts move charge from anions to cations, so they compare only between sites with like neighbours, and to about 0.03 electron. In our tests an imbalance of under 0.2 electron followed the gradient poorly.", "At Ag, In1, In2 and In3, a coarser mesh of k-points may change the gradient by up to a quarter, or by 0.04 × 10²¹ V/m² where it is small.", "The remaining notes are on the crystal's structure and ground state.", "The crystal's relaxation began in space group P2/m with 13 atoms in the primitive cell, and ended within 0.03 Å of the higher symmetry of space group Cmmm."]}, "run_times": {"this_property": ["r²SCAN single point with electric field gradients, 2 runs (13 atoms): 17 s (288 k-points) and 36 s (600 k-points) on 16 vCPUs (Intel Xeon).", "r²SCAN single point (13 atoms, 288 k-points): 40 s on 16 vCPUs (Intel Xeon).", "Together these used 25 vCPU-minutes."]}}